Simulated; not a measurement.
{"material": "Al₃Sc(111) on TiSi₂(111) (C54 structure)", "family": "metal films on silicides and a germanide", "design": {"metal": "Al3Sc(111)", "substrate": "TiSi2(111)"}, "interface": "Al₃Sc(111) on TiSi₂(111) (C54 structure)", "metal_structure": "L1₂", "model": "A clean film on a clean face, at 0 K. It is strained to a common cell with at least six of its atoms to a layer, and never to a smaller one or a multiple of that, even where the two lattices match, so it usually meets the face at many different sites. The work of adhesion is the work to part them, or twice the metal's surface energy if that is less. The contact angle follows from it by the Young–Dupré equation.", "method": "r²SCAN+rVV10 with PAW at 450 eV, in the DFT code. The learned potential PET-MAD searched for the face's reconstruction and the film's placing, and DFT relaxed the lowest that it found, with the ceramic's lower half held and the film's outer layers rigid. There is no dipole correction. Each material's crystal and surface energy, and an insulator's band edges, were calculated once beforehand, and aren't among this design's timed runs.", "check_against_measurements": {"summary": "No measurement of wetting was found for these crystals, so the values are unchecked. On insulating oxides and halides, the same method's changes were 0.73 J/m² off, against 0.84 for predicting none.", "properties": {}}, "known_limit": "The work to part is the strained film's, while the metal's surface energy is the unstrained one. The contact angle, the cap on the work of adhesion and any interface energy therefore mix the two, and may be biased where the strain changes the film's area by over 5%, as it does in this cell. The size of that bias wasn't calculated.", "warnings": ["The film is perfectly ordered, and none of its elements is let gather at a face. Its contact angle is only formal."], "work_of_adhesion_J_per_m2": 1.96, "work_to_part_J_per_m2": 1.96, "work_to_part_before_sides_relax_J_per_m2": 2.25, "work_to_part_by_PET_MAD_J_per_m2": 1.77, "contact_angle_degrees": 72, "metal_surface_energy_J_per_m2": 1.5, "ceramic_surface_energy_mean_of_both_faces_J_per_m2": 1.87, "first_layer_above_highest_ceramic_atom_angstrom": 1.86, "first_layer_to_nearest_ceramic_atom": {"Al–Si": {"least_angstrom": 2.47, "mean_angstrom": 2.6}, "Al–Ti": {"least_angstrom": 2.92, "mean_angstrom": 3.36}, "Sc–Si": {"least_angstrom": 2.55, "mean_angstrom": 2.68}, "Sc–Ti": {"least_angstrom": 3.16, "mean_angstrom": 3.5}}, "in_the_top_angstrom_of_a_cell_of_the_bare_face": "2 Si and 1 Ti", "area_angstrom2": 134.7, "film_principal_strains": [-0.0003, -0.0647], "angle_as_laid_between_film_shortest_in_plane_bond_and_face_shortest_repeat_degrees": 0.0, "k_mesh": [3, 2, 1], "crystals": ["TiSi₂ is indexed in Fddd, with a = 4.771 Å, b = 8.210 Å, c = 8.514 Å, as DFT relaxed it. It started from the Crystallography Open Database's entry 1532210, which PET-MAD relaxed first.", "Al₃Sc is indexed in Pm-3m, with a = 4.079 Å, as DFT relaxed it. It started from the Materials Project's entry mp-2121, which PET-MAD relaxed first."], "structure_relaxed_by_PET_MAD": {"cell_angstrom": [[8.297, -4.73, 0.0], [3.595, 14.191, 0.0], [0.0, 0.0, 30.399]], "elements": ["Si", "Si", "Si", "Si", "Si", "Si", "Si", "Si", "Si", "Si", "Si", "Si", "Ti", "Ti", "Ti", "Ti", "Ti", "Ti", "Ti", "Ti", "Ti", "Ti", "Ti", "Ti", "Si", "Si", "Si", "Si", "Si", "Si", "Si", "Si", "Si", "Si", "Si", "Si", "Si", "Si", "Si", "Si", "Si", "Si", "Si", "Si", "Si", "Si", "Si", "Si", "Ti", "Ti", "Ti", "Ti", "Ti", "Ti", "Ti", "Ti", "Ti", "Ti", "Ti", "Ti", "Si", "Si", "Si", "Si", "Si", "Si", "Si", "Si", "Si", "Si", "Si", "Si", "Si", "Si", "Si", "Si", "Si", "Si", "Si", "Si", "Si", "Si", "Si", "Si", "Ti", "Ti", "Ti", "Ti", "Ti", "Ti", "Ti", "Ti", "Ti", "Ti", "Ti", "Ti", "Si", "Si", "Si", "Si", "Si", "Si", "Si", "Si", "Si", "Si", "Si", "Si", "Al", "Al", "Al", "Al", "Al", "Al", "Al", "Al", "Al", "Al", "Al", "Al", "Al", "Al", "Al", "Sc", "Sc", "Sc", "Sc", "Sc", "Al", "Al", "Al", "Al", "Al", "Al", "Al", "Al", "Al", "Al", "Al", "Al", "Al", "Al", "Al", "Sc", "Sc", "Sc", "Sc", "Sc", "Al", "Al", "Al", "Al", "Al", "Al", "Al", "Al", "Al", "Al", "Al", "Al", "Al", "Al", "Al", "Sc", "Sc", "Sc", "Sc", "Sc", "Al", "Al", "Al", "Al", "Al", "Al", "Al", "Al", "Al", "Al", "Al", "Al", "Al", "Al", "Al", "Sc", "Sc", "Sc", "Sc", "Sc"], "positions_angstrom": [[1.076, 2.64, 5.5], [2.275, 7.37, 5.5], [3.473, 12.101, 5.5], [5.824, 2.64, 5.5], [7.022, 7.371, 5.5], [4.626, -2.09, 5.5], [2.355, 0.714, 6.138], [3.554, 5.444, 6.138], [4.752, 10.174, 6.138], [7.103, 0.714, 6.138], [8.301, 5.444, 6.138], [9.5, 10.174, 6.138], [3.512, 2.984, 6.47], [4.711, 7.714, 6.47], [5.909, 12.444, 6.47], [8.26, 2.984, 6.47], [9.458, 7.714, 6.47], [7.062, -1.746, 6.47], [4.685, 0.208, 7.251], [5.883, 4.938, 7.251], [7.082, 9.668, 7.251], [9.432, 0.208, 7.251], [10.631, 4.938, 7.251], [8.234, -4.522, 7.251], [1.142, 2.415, 7.841], [2.341, 7.145, 7.841], [3.539, 11.876, 7.841], [5.89, 2.415, 7.841], [7.089, 7.145, 7.841], [4.692, -2.315, 7.841], [3.533, 4.353, 8.609], [4.731, 9.083, 8.609], [2.334, -0.378, 8.609], [8.28, 4.353, 8.609], [9.479, 9.083, 8.609], [7.082, -0.378, 8.609], [3.456, 1.83, 8.888], [4.654, 6.56, 8.888], [5.853, 11.29, 8.888], [8.204, 1.83, 8.888], [9.402, 6.56, 8.888], [7.005, -2.9, 8.888], [1.099, 3.791, 9.843], [2.298, 8.522, 9.843], [3.496, 13.252, 9.843], [5.847, 3.791, 9.843], [7.045, 8.522, 9.843], [4.648, -0.939, 9.843], [1.129, 1.25, 10.164], [2.328, 5.981, 10.164], [3.526, 10.711, 10.164], [5.877, 1.25, 10.164], [7.076, 5.981, 10.164], [8.274, 10.711, 10.164], [3.49, 3.179, 11.08], [4.684, 7.902, 11.075], [5.9, 12.621, 11.085], [8.234, 3.162, 11.072], [9.431, 7.904, 11.078], [7.053, -1.568, 11.087], [3.544, 0.661, 11.41], [4.729, 5.359, 11.383], [5.934, 10.082, 11.413], [8.283, 0.63, 11.414], [9.472, 5.351, 11.358], [10.675, 10.076, 11.385], [1.176, 2.578, 12.378], [2.324, 7.324, 12.374], [3.562, 12.054, 12.369], [5.885, 2.588, 12.373], [7.096, 7.322, 12.364], [4.731, -2.188, 12.36], [1.067, 0.088, 12.604], [2.268, 4.81, 12.634], [3.464, 9.536, 12.619], [5.826, 0.074, 12.63], [7.021, 4.804, 12.604], [8.232, 9.529, 12.679], [3.473, 2.044, 13.515], [4.627, 6.727, 13.355], [5.852, 11.432, 13.455], [8.199, 2.024, 13.424], [9.418, 6.713, 13.319], [7.027, -2.77, 13.374], [4.707, 4.271, 13.994], [5.865, 8.905, 14.008], [3.472, -0.553, 13.766], [9.43, 4.245, 14.011], [10.654, 8.908, 14.049], [8.222, -0.516, 13.957], [1.209, 1.354, 14.803], [2.309, 6.113, 14.805], [3.51, 10.81, 14.771], [5.832, 1.408, 14.795], [7.098, 6.091, 14.748], [8.257, 10.877, 14.863], [2.291, 3.618, 15.18], [3.397, 8.371, 15.174], [4.757, 13.031, 15.14], [7.036, 3.6, 15.118], [8.117, 8.437, 15.336], [5.498, -0.998, 15.45], [3.541, 0.86, 15.737], [4.814, 6.432, 15.692], [5.846, 10.848, 15.823], [8.252, 1.401, 15.755], [9.483, 6.486, 15.623], [7.159, -3.0, 15.677], [7.953, 4.932, 17.334], [10.565, 0.226, 17.517], [10.985, 9.662, 17.802], [13.514, 4.863, 17.885], [16.849, 9.702, 17.735], [14.764, -2.164, 17.574], [12.537, 12.057, 17.41], [9.531, 7.482, 17.9], [12.062, 2.608, 17.775], [15.278, 7.432, 17.594], [13.468, 0.165, 17.746], [7.767, 0.156, 17.896], [16.443, 5.005, 17.603], [10.79, 4.976, 17.4], [13.804, 9.676, 17.6], [9.3, 2.596, 17.858], [11.844, -2.155, 17.692], [12.396, 7.311, 17.74], [14.944, 2.592, 17.692], [9.715, 12.036, 17.958], [10.704, 3.345, 20.181], [13.289, -1.393, 20.139], [13.793, 8.085, 20.142], [8.074, 8.061, 20.158], [11.207, 12.811, 20.224], [9.156, 0.972, 20.166], [15.336, 10.454, 20.121], [12.245, 5.705, 20.134], [14.836, 0.966, 20.096], [9.651, 10.406, 20.182], [7.824, 3.35, 20.137], [10.437, -1.38, 20.102], [10.969, 8.067, 20.179], [13.561, 3.336, 20.173], [16.627, 8.09, 20.2], [11.985, 0.97, 20.143], [6.298, 0.983, 20.164], [15.108, 5.733, 20.156], [9.381, 5.688, 20.088], [12.504, 10.462, 20.118], [7.755, 1.757, 22.543], [13.95, 11.218, 22.543], [10.852, 6.487, 22.543], [13.452, 1.757, 22.543], [16.55, 6.487, 22.543], [9.304, 4.122, 22.543], [11.903, -0.608, 22.543], [12.401, 8.853, 22.543], [15.001, 4.122, 22.543], [9.801, 13.583, 22.543], [10.604, 1.757, 22.543], [13.203, -2.973, 22.543], [13.701, 6.487, 22.543], [8.004, 6.487, 22.543], [11.101, 11.218, 22.543], [14.752, -0.608, 22.543], [9.055, -0.608, 22.543], [9.552, 8.853, 22.543], [12.152, 4.122, 22.543], [15.25, 8.853, 22.543], [7.921, 4.911, 24.899], [10.52, 0.18, 24.899], [11.018, 9.641, 24.899], [13.618, 4.911, 24.899], [16.716, 9.641, 24.899], [14.669, -2.185, 24.899], [12.567, 12.006, 24.899], [9.47, 7.276, 24.899], [12.069, 2.546, 24.899], [15.167, 7.276, 24.899], [13.369, 0.18, 24.899], [7.672, 0.18, 24.899], [16.467, 4.911, 24.899], [10.769, 4.911, 24.899], [13.867, 9.641, 24.899], [9.221, 2.546, 24.899], [11.82, -2.185, 24.899], [12.318, 7.276, 24.899], [14.918, 2.546, 24.899], [9.718, 12.006, 24.899]]}, "structure_relaxed_by_DFT": {"cell_angstrom": [[8.297, -4.73, 0.0], [3.595, 14.191, 0.0], [0.0, 0.0, 30.399]], "elements": ["Si", "Si", "Si", "Si", "Si", "Si", "Si", "Si", "Si", "Si", "Si", "Si", "Ti", "Ti", "Ti", "Ti", "Ti", "Ti", "Ti", "Ti", "Ti", "Ti", "Ti", "Ti", "Si", "Si", "Si", "Si", "Si", "Si", "Si", "Si", "Si", "Si", "Si", "Si", "Si", "Si", "Si", "Si", "Si", "Si", "Si", "Si", "Si", "Si", "Si", "Si", "Ti", "Ti", "Ti", "Ti", "Ti", "Ti", "Ti", "Ti", "Ti", "Ti", "Ti", "Ti", "Si", "Si", "Si", "Si", "Si", "Si", "Si", "Si", "Si", "Si", "Si", "Si", "Si", "Si", "Si", "Si", "Si", "Si", "Si", "Si", "Si", "Si", "Si", "Si", "Ti", "Ti", "Ti", "Ti", "Ti", "Ti", "Ti", "Ti", "Ti", "Ti", "Ti", "Ti", "Si", "Si", "Si", "Si", "Si", "Si", "Si", "Si", "Si", "Si", "Si", "Si", "Al", "Al", "Al", "Al", "Al", "Al", "Al", "Al", "Al", "Al", "Al", "Al", "Al", "Al", "Al", "Sc", "Sc", "Sc", "Sc", "Sc", "Al", "Al", "Al", "Al", "Al", "Al", "Al", "Al", "Al", "Al", "Al", "Al", "Al", "Al", "Al", "Sc", "Sc", "Sc", "Sc", "Sc", "Al", "Al", "Al", "Al", "Al", "Al", "Al", "Al", "Al", "Al", "Al", "Al", "Al", "Al", "Al", "Sc", "Sc", "Sc", "Sc", "Sc", "Al", "Al", "Al", "Al", "Al", "Al", "Al", "Al", "Al", "Al", "Al", "Al", "Al", "Al", "Al", "Sc", "Sc", "Sc", "Sc", "Sc"], "positions_angstrom": [[1.076, 2.64, 5.5], [2.275, 7.37, 5.5], [3.473, 12.101, 5.5], [5.824, 2.64, 5.5], [7.022, 7.371, 5.5], [4.626, -2.09, 5.5], [2.355, 0.714, 6.138], [3.554, 5.444, 6.138], [4.752, 10.174, 6.138], [7.103, 0.714, 6.138], [8.301, 5.444, 6.138], [9.5, 10.174, 6.138], [3.512, 2.984, 6.47], [4.711, 7.714, 6.47], [5.909, 12.444, 6.47], [8.26, 2.984, 6.47], [9.458, 7.714, 6.47], [7.062, -1.746, 6.47], [4.685, 0.208, 7.251], [5.883, 4.938, 7.251], [7.082, 9.668, 7.251], [9.432, 0.208, 7.251], [10.631, 4.938, 7.251], [8.234, -4.522, 7.251], [1.142, 2.415, 7.841], [2.341, 7.145, 7.841], [3.539, 11.876, 7.841], [5.89, 2.415, 7.841], [7.089, 7.145, 7.841], [4.692, -2.315, 7.841], [3.533, 4.353, 8.609], [4.731, 9.083, 8.609], [2.334, -0.378, 8.609], [8.28, 4.353, 8.609], [9.479, 9.083, 8.609], [7.082, -0.378, 8.609], [3.456, 1.83, 8.888], [4.654, 6.56, 8.888], [5.853, 11.29, 8.888], [8.204, 1.83, 8.888], [9.402, 6.56, 8.888], [7.005, -2.9, 8.888], [1.099, 3.791, 9.843], [2.298, 8.522, 9.843], [3.496, 13.252, 9.843], [5.847, 3.791, 9.843], [7.045, 8.522, 9.843], [4.648, -0.939, 9.843], [1.129, 1.25, 10.164], [2.328, 5.981, 10.164], [3.526, 10.711, 10.164], [5.877, 1.25, 10.164], [7.076, 5.981, 10.164], [8.274, 10.711, 10.164], [3.473, 3.178, 11.05], [4.666, 7.902, 11.055], [5.882, 12.628, 11.072], [8.22, 3.163, 11.058], [9.414, 7.91, 11.066], [7.027, -1.558, 11.069], [3.516, 0.652, 11.405], [4.728, 5.355, 11.38], [5.911, 10.085, 11.414], [8.266, 0.634, 11.417], [9.462, 5.358, 11.368], [10.658, 10.088, 11.404], [1.129, 2.583, 12.332], [2.314, 7.325, 12.356], [3.538, 12.059, 12.342], [5.886, 2.595, 12.358], [7.069, 7.337, 12.351], [4.695, -2.159, 12.337], [1.06, 0.07, 12.595], [2.279, 4.783, 12.637], [3.474, 9.521, 12.637], [5.81, 0.067, 12.635], [7.034, 4.798, 12.612], [8.221, 9.525, 12.681], [3.474, 2.07, 13.422], [4.604, 6.717, 13.34], [5.872, 11.43, 13.46], [8.214, 2.01, 13.458], [9.426, 6.71, 13.347], [6.988, -2.738, 13.405], [4.703, 4.244, 14.012], [5.828, 8.891, 14.049], [3.451, -0.54, 13.824], [9.416, 4.23, 13.976], [10.617, 8.924, 14.006], [8.213, -0.551, 13.968], [1.161, 1.347, 14.758], [2.315, 6.105, 14.791], [3.502, 10.808, 14.774], [5.851, 1.385, 14.796], [7.115, 6.057, 14.769], [8.232, 10.889, 14.845], [2.325, 3.574, 15.229], [3.33, 8.385, 15.241], [4.667, 13.055, 15.117], [7.107, 3.562, 15.157], [8.15, 8.432, 15.288], [5.671, -1.044, 15.327], [3.532, 1.21, 15.647], [4.844, 6.492, 15.662], [5.849, 10.928, 15.814], [8.298, 1.305, 15.789], [9.501, 6.462, 15.666], [7.15, -3.064, 15.72], [7.945, 4.921, 17.392], [10.558, 0.227, 17.505], [10.996, 9.685, 17.854], [13.522, 4.878, 17.848], [16.803, 9.696, 17.632], [14.744, -2.184, 17.551], [12.542, 12.048, 17.409], [9.514, 7.528, 17.94], [12.065, 2.592, 17.763], [15.267, 7.408, 17.651], [13.463, 0.171, 17.69], [7.746, 0.155, 17.928], [16.448, 5.033, 17.537], [10.796, 4.969, 17.473], [13.818, 9.676, 17.493], [9.295, 2.594, 17.817], [11.832, -2.137, 17.785], [12.353, 7.32, 17.708], [14.962, 2.605, 17.622], [9.71, 12.051, 17.933], [10.702, 3.348, 20.164], [13.296, -1.371, 20.168], [13.796, 8.086, 20.12], [8.064, 8.065, 20.164], [11.191, 12.814, 20.221], [9.145, 0.987, 20.166], [15.343, 10.451, 20.13], [12.245, 5.707, 20.12], [14.834, 0.965, 20.064], [9.657, 10.419, 20.17], [7.829, 3.347, 20.126], [10.442, -1.367, 20.142], [10.992, 8.079, 20.196], [13.561, 3.33, 20.159], [16.641, 8.085, 20.198], [11.978, 0.971, 20.096], [6.278, 0.992, 20.121], [15.111, 5.728, 20.125], [9.382, 5.698, 20.054], [12.524, 10.473, 20.089], [7.757, 1.767, 22.535], [13.952, 11.228, 22.535], [10.855, 6.497, 22.535], [13.454, 1.767, 22.535], [16.552, 6.497, 22.535], [9.306, 4.132, 22.535], [11.906, -0.598, 22.535], [12.404, 8.863, 22.535], [15.003, 4.132, 22.535], [9.804, 13.593, 22.535], [10.606, 1.767, 22.535], [13.206, -2.963, 22.535], [13.703, 6.497, 22.535], [8.006, 6.497, 22.535], [11.104, 11.228, 22.535], [14.754, -0.598, 22.535], [9.057, -0.598, 22.535], [9.555, 8.863, 22.535], [12.155, 4.132, 22.535], [15.252, 8.863, 22.535], [7.923, 4.921, 24.891], [10.523, 0.19, 24.891], [11.021, 9.651, 24.891], [13.62, 4.921, 24.891], [16.718, 9.651, 24.891], [14.671, -2.175, 24.891], [12.57, 12.016, 24.891], [9.472, 7.286, 24.891], [12.072, 2.556, 24.891], [15.169, 7.286, 24.891], [13.372, 0.19, 24.891], [7.674, 0.19, 24.891], [16.469, 4.921, 24.891], [10.772, 4.921, 24.891], [13.869, 9.651, 24.891], [9.223, 2.556, 24.891], [11.823, -2.175, 24.891], [12.321, 7.286, 24.891], [14.92, 2.556, 24.891], [9.721, 12.016, 24.891]]}, "run_times": ["search of a film's placings with PET-MAD (188 atoms): 158 s on 16 vCPUs (Intel Xeon).", "r²SCAN+rVV10 relaxation of a slab, 5 runs (80 to 188 atoms): 39 to 561 s each on 16 vCPUs (AMD EPYC, Intel Xeon)."]}